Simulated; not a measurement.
{"material": "SrGa2H2", "space_group": "P-3m1 (164)", "method": "Plane-wave PAW DFT in our DFT code, on a perfect, fully ordered crystal, which may really be disordered, or stable only at another pressure or temperature. The main method, r²SCAN, relaxed it at 0 K within its space group, and searched its primitive cell for a lower electronic or magnetic state. Its Fermi surface is in r²SCAN, PBEsol, LAK (the meta-GGA of Lebeda, Aschebrock and Kümmel), HSE06 and r²SCAN with spin–orbit coupling, all from that structure and any moments, with no further search. Spin–orbit coupling is left out unless it's named. The interpolated bands were cut into sheets at a row of energies, for a thermal mean at 295 K, and Chambers's formula was summed over the electrons' semiclassical orbits on them, without magnetic breakdown. Except in any section on phonons, the scattering isn't calculated. Every state is assumed to have either the same mean free path λ or the same relaxation time, whose size then cancels from the weak-field Hall coefficient.", "definitions": "The Hall tensor R is that of E = (R B) × J, and is negative for electrons. Its mean is a third of its trace. The Hall density is 1/|eR|, from that mean, and counts the carriers only for a single round pocket. ρλ is the resistivity times an equal path, and its mean is that of the mean conductivity. The Hall mobility is the size of the mean R over the mean resistivity, so in an anisotropic metal it mixes directions. It's left out where the anisotropy is extreme, or puts it above the mobility for every choice of axes. The ballistic conductance is per area of the named plane. x lies along a, y in the plane of a and b, and z at right angles to both.", "tests": "Our tests, as shares of a Hall tensor's largest component (or of 0.5e-10 m³/C, if that is more), for assumed scattering: in the main method, finer meshes and sheets moved about 4,000 metals' tensors at 0 K by a median 0.3%, about one in 100 by over 10%, and the worst by 56%. Our own sum over the triangles stands in for the orbits where the usual sheets failed, where ρλ differs over tenfold between directions, or where the tensors at 0 and 295 K lie very far apart. In PBEsol, VASP with BoltzTraP2 repeated 131 cells of up to 8 atoms within a median 2.5% for equal paths and 5% for equal times, though a tenth were over about 20% off, and the worst 73%. The finer settings moved the mean transverse magnetoresistance at 100 T nm by a median 0.3% of itself and up to 20%, where it's over 0.001%. HSE06's k-mesh is twice as coarse as the others', and neither it nor the phonons' meshes were tested.", "lab_check": "Our Hall coefficients missed their lab check, which was fixed beforehand for equal paths. In 15 nonmagnetic compounds at room temperature, two of them silicides and none an aluminide, the main method's differed from the measured ones by a median 59%, with one sign wrong, and 5 of 14 elements' signs were wrong too. For equal times the compounds' differed by 57%, with no sign wrong. With the phonons' own scattering they differed by 39%, with no sign wrong, in the 14 that gave a value. Most of the measurements are of films or were read off figures, and three doubtful ones were left out. Other studies of three of our worst misses, which we looked for only afterwards, differ from those used by up to tenfold and lie nearer to ours, so these figures may overstate our errors up to twofold.", "doubts": ["Some of these results are doubtful; see the notes after them."], "with_the_phonons'_scattering": "Its phonons weren't calculated, so its stability is unchecked too.", "Hall_coefficient_at_295_K_for_assumed_scattering_1e-10_m3_C": {"r²SCAN": {"equal_mean_free_paths": {"field along a": -137.0, "field along c": 86.0, "mean": -62.4}, "equal_relaxation_times": {"field along a": -54.0, "field along c": 390.0, "mean": 93.8}}, "PBEsol": {"equal_mean_free_paths": {"field along a": -66.6, "field along c": 39.1, "mean": -31.4}, "equal_relaxation_times": {"field along a": -41.9, "field along c": 167.0, "mean": 27.8}}, "LAK": {"equal_mean_free_paths": {"field along a": -156.0, "field along c": 97.2, "mean": -71.4}, "equal_relaxation_times": {"field along a": -50.3, "field along c": 420.0, "mean": 106.0}}, "HSE06": {"equal_mean_free_paths": {"field along a": -248.0, "field along c": 157.0, "mean": -113.0}, "equal_relaxation_times": {"field along a": -63.1, "field along c": 713.0, "mean": 196.0}}, "r²SCAN with spin–orbit coupling": {"equal_mean_free_paths": {"field along a": -139.0, "field along c": 76.2, "mean": -67.3}, "equal_relaxation_times": {"field along a": -61.0, "field along c": 332.0, "mean": 70.0}}}, "its_mean_for_equal_paths": {"sign": "All 5 methods with a value have it negative, though they share that assumption.", "range_across_methods_1e-10_m3_C": 81.6, "as_percent_of_their_mean_size": 120.0, "equal_times_give_the_opposite_sign_in": ["r²SCAN", "PBEsol", "LAK", "HSE06", "r²SCAN with spin–orbit coupling"]}, "by_band_in_r²SCAN_for_equal_paths": {"about": "The bands near the Fermi level, upwards in energy, but for those with next to no part. Two that a screw axis sticks together on a face of the zone count as one.", "bands": [{"percent_of_the_conductivity": 11.3, "part_of_the_mean_Hall_coefficient_1e-10_m3_C": 40.7}, {"percent_of_the_conductivity": 32.6, "part_of_the_mean_Hall_coefficient_1e-10_m3_C": 60.8}, {"percent_of_the_conductivity": 56.1, "part_of_the_mean_Hall_coefficient_1e-10_m3_C": -164.0}]}, "magnetoresistance": {"about": "The rise of the resistivity in a field, in % and to no finer than 0.001, for equal paths. It depends only on the field times the path. A mean is over fields and currents along x, y and z. These values have no lab check.", "transverse_mean": {"r²SCAN": {"100 T nm": 3.3, "1000 T nm": 170.0}, "PBEsol": {"100 T nm": 2.2, "1000 T nm": 120.0}, "LAK": {"100 T nm": 3.5, "1000 T nm": 190.0}, "HSE06": {"100 T nm": 4.6, "1000 T nm": 250.0}, "r²SCAN with spin–orbit coupling": {"100 T nm": 3.1, "1000 T nm": 170.0}}, "longitudinal_mean": {"r²SCAN": {"100 T nm": 0.91, "1000 T nm": 24.0}, "PBEsol": {"100 T nm": 0.62, "1000 T nm": 20.0}, "LAK": {"100 T nm": 0.97, "1000 T nm": 24.0}, "HSE06": {"100 T nm": 1.3, "1000 T nm": 28.0}, "r²SCAN with spin–orbit coupling": {"100 T nm": 0.81, "1000 T nm": 23.0}}, "in_r²SCAN_at_100_T_nm": {"field along x": {"current along x": 0.94, "current along y": 2.8, "current along z": 2.7}, "field along y": {"current along x": 2.8, "current along y": 0.93, "current along z": 2.7}, "field along z": {"current along x": 4.4, "current along y": 4.4, "current along z": 0.87}}}, "Fermi_surface": {"r²SCAN": {"rho_lambda_1e-16_ohm_m2": {"along a": 167.0, "along c": 209.0, "mean": 179.0}, "mean_speed_1e5_m_s": 5.47, "ballistic_conductance_1e15_S_m2": {"(0001)": 0.0374, "(10-10)": 0.044, "(11-20)": 0.0437, "(10-11)": 0.0415}}, "PBEsol": {"rho_lambda_1e-16_ohm_m2": {"along a": 105.0, "along c": 126.0, "mean": 112.0}, "mean_speed_1e5_m_s": 6.06, "ballistic_conductance_1e15_S_m2": {"(0001)": 0.0614, "(10-10)": 0.0703, "(11-20)": 0.0696, "(10-11)": 0.0663}}, "LAK": {"rho_lambda_1e-16_ohm_m2": {"along a": 184.0, "along c": 236.0, "mean": 199.0}, "mean_speed_1e5_m_s": 5.3, "ballistic_conductance_1e15_S_m2": {"(0001)": 0.0334, "(10-10)": 0.0397, "(11-20)": 0.0395, "(10-11)": 0.0374}}, "HSE06": {"rho_lambda_1e-16_ohm_m2": {"along a": 257.0, "along c": 324.0, "mean": 276.0}, "mean_speed_1e5_m_s": 5.11, "ballistic_conductance_1e15_S_m2": {"(0001)": 0.0242, "(10-10)": 0.0285, "(11-20)": 0.0283, "(10-11)": 0.0269}}, "r²SCAN with spin–orbit coupling": {"rho_lambda_1e-16_ohm_m2": {"along a": 169.0, "along c": 210.0, "mean": 180.0}, "mean_speed_1e5_m_s": 5.32, "ballistic_conductance_1e15_S_m2": {"(0001)": 0.0374, "(10-10)": 0.0437, "(11-20)": 0.0432, "(10-11)": 0.0409}}}, "at_0_K": {"Hall_coefficient_1e-10_m3_C": {"r²SCAN": {"equal_mean_free_paths": {"field along a": -144.0, "field along c": 82.2, "mean": -68.3}, "equal_relaxation_times": {"field along a": -56.4, "field along c": 406.0, "mean": 97.7}}, "PBEsol": {"equal_mean_free_paths": {"field along a": -68.1, "field along c": 38.7, "mean": -32.5}, "equal_relaxation_times": {"field along a": -43.2, "field along c": 170.0, "mean": 28.0}}, "LAK": {"equal_mean_free_paths": {"field along a": -166.0, "field along c": 91.2, "mean": -80.3}, "equal_relaxation_times": {"field along a": -52.7, "field along c": 441.0, "mean": 112.0}}, "HSE06": {"equal_mean_free_paths": {"field along a": -277.0, "field along c": 140.0, "mean": -138.0}, "equal_relaxation_times": {"field along a": -66.8, "field along c": 772.0, "mean": 213.0}}, "r²SCAN with spin–orbit coupling": {"equal_mean_free_paths": {"field along a": -146.0, "field along c": 72.3, "mean": -73.1}, "equal_relaxation_times": {"field along a": -63.8, "field along c": 346.0, "mean": 72.9}}}, "largest_change_of_a_component_with_finer_meshes_and_sheets_in_r²SCAN": {"equal_mean_free_paths": {"1e-10_m3_C": 0.44, "percent_of_the_largest_component": 0.3}, "equal_relaxation_times": {"1e-10_m3_C": 1.2, "percent_of_the_largest_component": 0.3}}}, "copper_calculated_likewise": {"Hall_coefficient_at_295_K_1e-10_m3_C": {"with_the_phonons'_scattering": {"r²SCAN": -0.399, "PBEsol": -0.389, "RPBE": -0.477}, "equal_mean_free_paths": {"r²SCAN": -0.357, "PBEsol": -0.358, "LAK": -0.35, "HSE06": -0.375}, "equal_relaxation_times": {"r²SCAN": -0.452, "PBEsol": -0.453, "LAK": -0.444, "HSE06": -0.472}}, "transverse_magnetoresistance_at_100_T_nm_percent": {"r²SCAN": 0.027, "PBEsol": 0.027, "LAK": 0.027, "HSE06": 0.028}}, "structure_in_r²SCAN": {"conventional_cell": {"lengths_A": [4.3767, 4.3767, 4.7238], "angles_deg": [90.0, 90.0, 120.0]}, "primitive_vectors_A": [[4.3767, 0.0, 0.0], [-2.1884, 3.7903, 0.0], [0.0, 0.0, 4.7238]], "fractional_sites": [["Sr", 0.0, 0.0, 0.0], ["Ga", 0.3333, 0.6667, 0.4636], ["Ga", 0.6667, 0.3333, 0.5364], ["H", 0.3333, 0.6667, 0.109], ["H", 0.6667, 0.3333, 0.891]]}, "notes_on_the_results": {"doubts": ["In r²SCAN, LAK, HSE06 and r²SCAN with spin–orbit coupling its Fermi surface is small, so a slight shift of its bands or slight doping could change these values greatly.", "The mean Hall coefficient's sign depends on the scattering: r²SCAN's for equal paths is the opposite of that for equal times, and so may be wrong.", "In r²SCAN its bands' parts of the mean Hall coefficient for equal paths nearly cancel, so unequal scattering could change even its sign."]}, "run_times": ["r²SCAN relaxation of the crystal, with a search for lower electronic states, in our DFT code (5 atoms): 35 s on 32 vCPUs (AMD EPYC).", "r²SCAN Fermi sheets at 295 K, with their orbits in a magnetic field, in our DFT code (5 atoms): 41 s on 16 vCPUs (AMD EPYC).", "r²SCAN Fermi sheets at 0 K, with their orbits in a magnetic field, in our DFT code, 2 runs (5 atoms): 24 to 29 s each on 16 vCPUs (AMD EPYC 9755, Intel Xeon).", "PBEsol Fermi sheets at 295 K, with their orbits in a magnetic field, in our DFT code (5 atoms): 26 s on 16 vCPUs (Intel Xeon).", "PBEsol Fermi sheets at 0 K, with their orbits in a magnetic field, in our DFT code (5 atoms): 27 s on 16 vCPUs (Intel Xeon).", "LAK Fermi sheets at 295 K, with their orbits in a magnetic field, in our DFT code (5 atoms): 51 s on 16 vCPUs (Intel Xeon).", "LAK Fermi sheets at 0 K, with their orbits in a magnetic field, in our DFT code (5 atoms): 9 s on 16 vCPUs (AMD EPYC).", "HSE06 Fermi sheets at 295 K, with their orbits in a magnetic field, in our DFT code (5 atoms): 58 s on 16 vCPUs (Intel Xeon).", "HSE06 Fermi sheets at 0 K, with their orbits in a magnetic field, in our DFT code (5 atoms): 38 s on 16 vCPUs (Intel Xeon).", "r²SCAN with spin–orbit coupling Fermi sheets at 295 K, with their orbits in a magnetic field, in our DFT code (5 atoms): 72 s on 16 vCPUs (Intel Xeon).", "r²SCAN with spin–orbit coupling Fermi sheets at 0 K, with their orbits in a magnetic field, in our DFT code (5 atoms): 37 s on 16 vCPUs (AMD EPYC 9755)."]}